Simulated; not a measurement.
{"what": "Modifying a surface, as before an etch: added HCl, on bare GaN(10-10)", "coverage": "9 HCl molecules in the cell, which is 9.1 per nm², or 3/2 for each (1×1) cell of the unreconstructed face", "series": "The coverage changes, through 1, 2, 3, 4, 6 and 9 in the cell.", "method": "Plane-wave PAW DFT in our DFT code, with a smooth cutoff centred on 570 eV, a Γ-centred 2×2 mesh, a dipole correction, and Gaussian smearing of 0.02 eV, extrapolated to zero. Slabs and gases were relaxed in r²SCAN+rVV10. RPBE, rev-vdW-DF2 and HSE06 are single points on the r²SCAN+rVV10 structures and lattice, and of those only rev-vdW-DF2 has dispersion. The cell keeps the untreated lattice, so a modified layer can be strained. Energies have no zero-point, thermal or spin–orbit terms, and none is a barrier. Each slab's energy had a search for lower electronic states, spin-polarised ones included (a lighter one in HSE06). Each gas is the lowest of a few shapes, in each functional's own lowest spin, which needn't be the measured ground state.", "starting_surface": "Ga₄₈N₄₈, over 98.6 Å². The slab was cut from the bulk crystal, with 4 bilayers and a bare, relaxed back. The lowest 2 are held.", "search": "Basin hopping with short anneals, on the learned potentials PET-MAD-XS and PET-MAD-S (1.6), which have no spin, tried 23,554 structures, with the added atoms on the surface, in its bonds and beneath it. From the lowest, 200 more were tried on another learned potential. In at least one round the lowest there didn't count, as part of its layer had come off or stood too high. The lowest structures on like materials and with other added elements were also tried here, first on a learned potential. The surface's own atoms could move, but none was added or lost. A structure didn't count if a molecule had come off (but for a hydride that hydrogen bonds hold), if two like added atoms had bonded, if one lay among the held atoms, or if it stood over 6 Å above the starting top. DFT calculated 20 of them and relaxed 15, with PET-MAD-S choosing the optimiser's steps. The lowest in this cell needn't be the real surface's form, nor one that it can reach.", "known_errors": "This surface's values haven't been checked against measurements. On elemental metals, r²SCAN+rVV10 overbound 14 measured adatoms by a mean 12% of their bonds (0.41 eV), and RPBE erred by 5%. Against nine measured enthalpies of reactions among main-group gases, the bare electronic energies were off by a mean 2% (0.16 eV) in r²SCAN+rVV10, 8% in RPBE, 5% in rev-vdW-DF2 and 2% in HSE06. Against four of tungsten's fluorides, which also lack spin–orbit coupling, r²SCAN+rVV10 overbound by a mean 7% (0.9 eV). Removal energies haven't been checked against measurements, and aren't etch rates. They can jump by several eV between coverages, with how well the hole heals. Of about 1,600 whose remaining atoms another calculation also reached, a fifth were over 10% lower with the rest in its lowest known form. RPBE's removal energies can be far below the others'. In one test each on Si, TiN and HfO₂, relaxing the slabs in RPBE at its own volume raised them by 1, 5 and 19% (up to 0.65 eV), which closed under a fifth of that difference. A second search, twice as hard and from another seed, ended over 0.05 eV a cell above or below the first in 3 of 78 plain overlayers, and in 33 of 76 rebuilt layers. Those 33 differed by a median 3% of the mean reaction energy (0.04 eV), and four by over 10%. On the same structures and one k-point, VASP differed from our DFT code by a mean 0.7% in both 173 reaction energies (0.01 eV) and 100 removal energies (0.03 eV). Lower structures can still have been missed. A rebuilt layer's shift of levels depends on the structure that its search ended in, which all the methods share. In 76 such layers a second search moved it by a mean 22% (0.24 eV) in r²SCAN+rVV10, and by up to 2 eV, with a change of sign. It moved 78 plain overlayers' shifts by a mean 4%, and seven of those by 0.05 to 0.5 eV.", "lowest_structure_in_r²SCAN+rVV10": "Back bonds broken in the cell: 3. Added atoms that lie beneath a neighbour, other than H on N, O or a halogen: 1. Atoms other than H, N, O, S and halogens that lie over 1.2 Å from the starting places that they best match: 1 Ga (up to 5.3 Å; 1 lifted by over 1.5 Å, and at most 4.3). Still whole: 0 of the 9 HCl.", "reaction_energies_eV (negative is downhill)": [{"reaction": "HCl(g) → HCl(surface, split or whole)", "mean_from_the_starting_surface": {"r²SCAN+rVV10": -2.22, "RPBE": -1.58, "rev-vdW-DF2": -2.03, "HSE06": -1.99}, "methods_on_its_sign": "they agree", "mean_from_6_to_9_in_the_cell": {"r²SCAN+rVV10": -0.63, "RPBE": -0.22, "rev-vdW-DF2": -0.56, "HSE06": -0.44}}], "taking_off_an_atom": {"about": "The energy to take one atom of the surface into the gas, alone or with ligands from within 5 Å. PET-MAD-S ranked up to 12 unlike atoms that have enough within that reach, mostly with only their own and the nearest others, and DFT relaxed what the easiest of those left behind. That had no further search, so each value is an upper bound on its reaction's energy in this cell. A lone atom was taken from a modified site. Bonds and moves are net changes, since a like atom can drop into the hole. Only these products were tried.", "from_this_surface": [{"leaves_as": "GaCl₃(g)", "its_unpaired_electrons_in_r²SCAN+rVV10": 0, "energy_eV": {"r²SCAN+rVV10": 0.66, "RPBE": -0.47, "rev-vdW-DF2": 0.49, "HSE06": 0.01}, "methods_on_the_sign": "they disagree, though the two with dispersion agree", "bonds_cut": {"Ga–Cl": 1}, "its_ligands": "It had 3 of its 3 ligands already.", "atoms_tried": 5, "largest_move_of_the_rest_Å": 0.16}, {"leaves_as": "NH₃(g)", "its_unpaired_electrons_in_r²SCAN+rVV10": 0, "energy_eV": {"r²SCAN+rVV10": 0.89, "RPBE": -0.13, "rev-vdW-DF2": 0.74, "HSE06": 0.57}, "methods_on_the_sign": "they disagree, though the two with dispersion agree", "bonds_cut": {"Ga–N": 2, "N–H": 1}, "net_bonds_gained_by_the_rest": {"Ga–Cl": 2}, "its_ligands": "It had 2 of its 3 ligands, and took 1 from other atoms.", "atoms_tried": 8, "largest_move_of_the_rest_Å": 2.67}]}, "the_modified_layer": {"about": "All in r²SCAN+rVV10, as means over each group. For the surface's own atoms, two numbers are the values before and after the modification. Bonds are judged by distance. A back bond joins two of the starting surface's atoms, other than H and terminal groups, and counts as broken once it's 25% longer or another atom has gone into it. ICOHP (more negative for a stronger covalent bond, and not a bond energy) and the bond order ICOBI come from our DFT code's own, still provisional projection, and compare only between bonds of the same elements. Bader's charges are left out where their basins are in doubt. Löwdin's depend on the projection, and show only trends.", "added_atoms": [{"atoms": "7 Cl, bonded to 1 Ga", "height_over_those_Å": 1.26, "Bader_charge_e": -0.58, "Löwdin_charge_e": -0.23, "Cl–Ga": {"length_Å": 2.136, "range_Å": [2.11, 2.16], "ICOHP_eV": -7.13, "ICOBI": 0.91}}, {"atoms": "1 Cl, held by hydrogen bonds alone", "Bader_charge_e": -0.71, "Löwdin_charge_e": -0.5}, {"atoms": "1 Cl, bonded to 2 Ga, with at least one of those over 0.6 Å above it", "height_over_those_Å": 0.08, "Bader_charge_e": -0.59, "Löwdin_charge_e": -0.12, "Cl–Ga": {"length_Å": 2.368, "range_Å": [2.22, 2.52], "ICOHP_eV": -4.45, "ICOBI": 0.55}}, {"atoms": "9 H, bonded to 1 N", "height_over_those_Å": 0.82, "Bader_charge_e": 0.43, "Löwdin_charge_e": 0.32, "H–N": {"length_Å": 1.032, "ICOHP_eV": -8.62, "ICOBI": 0.8}}], "lowest_and_highest_added_atom_over_the_starting_top_Å": [-0.31, 5.56], "mean_distance_to_the_nearest_like_added_atom_Å": {"Cl": 3.28, "H": 2.51}, "the_surface's_atoms": [{"atoms": "5 Ga, bonded to 1 Cl of the added atoms", "rise_Å": 0.3, "Bader_charge_e": [1.55, 1.68], "change_of_Löwdin_charge_e": -0.1, "back_bonds_an_atom": {"before": 3.0, "kept": 3.0}, "kept_back_bonds": {"to": "N", "length_Å": [1.867, 1.938], "ICOHP_eV": [-6.69, -5.49], "ICOBI": [0.85, 0.643]}}, {"atoms": "1 lifted Ga, bonded to 4 Cl of the added atoms", "rise_Å": 4.25, "Bader_charge_e": [1.55, 1.64], "change_of_Löwdin_charge_e": -0.2, "back_bonds_an_atom": {"before": 3.0, "kept": 0.0, "broken": 3.0}}, {"atoms": "7 N, bonded to 1 H of the added atoms", "rise_Å": -0.06, "Bader_charge_e": [-1.6, -1.53], "change_of_Löwdin_charge_e": 0.04, "back_bonds_an_atom": {"before": 3.3, "kept": 3.0, "broken": 0.3}, "kept_back_bonds": {"to": "Ga", "length_Å": [1.885, 1.929], "ICOHP_eV": [-6.6, -5.69], "ICOBI": [0.803, 0.655]}}, {"atoms": "1 N, bonded to 2 H of the added atoms", "rise_Å": 0.12, "Bader_charge_e": [-1.59, -1.41], "change_of_Löwdin_charge_e": 0.1, "back_bonds_an_atom": {"before": 3.0, "kept": 2.0, "broken": 1.0}, "kept_back_bonds": {"to": "Ga", "length_Å": [1.882, 1.94], "ICOHP_eV": [-6.65, -5.6], "ICOBI": [0.769, 0.649]}}], "broken_back_bonds_in_the_cell": 3, "held_by_hydrogen_bonds_alone": {"Cl⁻": 1}}, "levels_eV": {"about": "The edges are the highest filled and lowest empty levels on the mesh, from the vacuum over the top face. The whole slab's are often states of its untreated back, so the upper half's take only levels with a third or more of their weight above about the starting slab's middle, and can jump by 1 eV or more as a level crosses that share. They are a thin slab's, which may be surface states, and aren't the bulk's ionisation energy or electron affinity.", "edges": {"r²SCAN+rVV10": {"before": {"whole_slab": [-5.87, -3.91], "upper_half": [-5.87, -3.91]}, "after": {"whole_slab": [-7.56, -6.1], "upper_half": [-7.56, -4.84]}}, "HSE06": {"before": {"whole_slab": [-6.27, -3.46], "upper_half": [-6.27, -3.46]}, "after": {"whole_slab": [-8.18, -5.87], "upper_half": [-8.18, -4.56]}}}, "rise_of_the_vacuum_level_over_the_held_atoms'_potential": {"r²SCAN+rVV10": 2.41, "RPBE": 2.45, "rev-vdW-DF2": 2.23, "HSE06": 2.63}}, "other_structures": {"others_that_r²SCAN+rVV10_relaxed_to_within_0.01_to_0.2_eV_a_cell": 4}, "structure": {"about": "Relaxed in r²SCAN+rVV10, in Cartesian Å, and without its 48 deepest atoms.", "cell": [[10.845, 0.0, 0.0], [-4.937, 9.095, 0.0], [0.0, 0.0, 29.0]], "added": ["Cl 3.26 4.02 16.70", "Cl 0.44 5.36 14.75", "Cl 3.58 7.02 14.60", "Cl -2.18 7.25 13.27", "Cl 8.52 0.99 13.25", "Cl 3.33 3.79 13.24", "Cl 0.76 8.54 13.21", "Cl 6.19 5.25 13.17", "Cl 0.44 2.55 12.66", "H -1.14 5.43 12.10", "H 1.87 6.56 12.10", "H 4.67 8.05 12.09", "H 4.35 1.95 12.04", "H 7.13 3.50 12.03", "H 1.50 0.57 11.97", "H -0.41 4.07 11.66", "H 1.21 3.11 10.83", "H -0.48 2.19 10.83"], "others": ["Ga 2.53 5.24 15.13", "N -0.87 4.92 11.25", "Ga 5.79 6.04 11.20", "Ga 8.18 1.47 11.20", "Ga 3.00 4.56 11.19", "Ga 0.48 9.07 11.16", "Ga -2.32 7.61 11.16", "N 2.04 6.23 11.14", "N 4.84 7.73 11.13", "N 4.51 1.68 11.07", "N 7.30 3.19 11.07", "N 1.70 0.21 11.02", "Ga 0.32 6.10 10.27", "Ga 3.11 7.59 10.26", "Ga 8.35 4.57 10.25", "N 4.67 4.76 10.24", "N 7.11 0.17 10.23", "N -3.40 6.28 10.23", "Ga 5.58 3.05 10.22", "N -0.62 7.78 10.22", "Ga 5.89 9.08 10.22", "Ga 2.80 1.53 10.20", "N 1.99 3.28 10.17", "N 9.81 1.62 10.16", "N 0.62 5.52 8.43", "N 3.42 7.02 8.42", "N -2.16 4.01 8.41", "Ga 4.35 5.31 8.40", "Ga 6.82 0.76 8.40", "N 5.89 2.48 8.40", "Ga 7.14 6.82 8.39", "Ga -0.91 8.34 8.39", "N 6.20 8.53 8.38", "Ga 9.60 2.29 8.38", "N 3.10 0.96 8.37", "Ga 1.55 3.81 8.37", "Ga 1.72 6.83 7.50", "Ga -1.08 5.32 7.49", "Ga 6.98 3.80 7.49", "Ga 1.39 0.76 7.49", "Ga 4.50 8.35 7.49", "Ga 4.18 2.29 7.48", "N 0.46 2.48 7.48", "N 6.04 5.51 7.48", "N 3.26 4.00 7.47", "N 0.79 8.54 7.47", "N -2.01 7.03 7.47", "N 8.51 0.97 7.47"]}, "beyond_DFT": {"method": "The RPA is exact exchange and the random-phase approximation's correlation on PBEsol's orbitals, in our DFT code, as single points without spin on the r²SCAN+rVV10 structures, and rSE adds renormalised single excitations. The slabs have one shifted k-point, or 2×2 where that needed a large correction, and 10 Å or more of vacuum, and the response a cutoff of 200 eV, with our DFT code's own corrections for the mesh and that cutoff. A 2×2 mesh moved three such energies by at most 2%, and six with large corrections by 1 to 22% (about 0.02 eV at most). 400 eV moved three on Si(100) by about 1%. These values haven't been checked against measurements.", "k_mesh": "1×1", "reaction": "HCl(g) → HCl(surface, split or whole)", "mean_from_the_starting_surface_eV": {"RPA": -2.03, "RPA+rSE": -2.07}}, "run_times": ["r²SCAN+rVV10 relaxation of the starting surface in our DFT code, with other functionals' single points (96 atoms): 776 s on 16 vCPUs (AMD EPYC).", "r²SCAN+rVV10 relaxations of a gas in our DFT code, with other functionals' single points, 3 runs (2 to 4 atoms): 56 to 291 s each on 8 vCPUs (AMD EPYC).", "relaxations with the treatment undone, on the learned potential PET-MAD-S (1.6): 45 s on 16 vCPUs (Intel Xeon).", "HSE06 single points in our DFT code, from r²SCAN+rVV10's states, 2 runs (96 to 114 atoms): 29 to 78 s each on one H100.", "basin hopping on the learned potentials PET-MAD-XS and PET-MAD-S (1.6), 2 runs (114 atoms): 3,307 to 4,012 s each on 16 vCPUs (AMD EPYC).", "random changes to structures, with no calculation: 9 s on 4 vCPUs (AMD EPYC).", "relaxations with a learned potential, and not DFT, 4 runs (114 atoms): 1 to 25 s each on one shared H100.", "r²SCAN+rVV10 relaxations of a coverage's candidates in our DFT code, with other functionals' single points (114 atoms): 3,641 s on 16 vCPUs (AMD EPYC).", "r²SCAN+rVV10 relaxations of the surfaces that products leave behind, in our DFT code, with other functionals' single points (110 atoms): 2,060 s on 16 vCPUs (Intel Xeon).", "the RPA on PBEsol's orbitals, in our DFT code, 3 runs (2 to 114 atoms): 12 to 57 s each on one H100."]}